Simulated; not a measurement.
{"material": "amorphous SiO₂/largely crystalline HfO₂ with an oxide layer of 50% Ba and 50% Sr", "family": "dipole layers between amorphous silica and largely crystalline hafnia", "design": {"dopant": "Ba", "codopant": "Sr", "share": 50}, "added_cations_1e14_per_cm2": {"Ba": 3.63, "Sr": 3.63}, "method": "Learned potentials made this structure. NEP89 quenched the two films, and PET-MAD relaxed them, and then, with every mass set to 25 u, melted the middle of the stack at 5000 K, held it at 3200 K for 4.5 ps, cooled it to 1400 K in 9 ps and then to 100 K, and relaxed it. r²SCAN at 500 eV (PAW, Γ point, dipole correction) then relaxed it for up to 12 steps, towards 0.12 eV/Å. Atoms tagged 0 stayed where the potentials put them, and those tagged 2 moved as one body. The undoped stacks' and crystalline oxides' values were calculated beforehand in the DFT code, with the same PAW files. A threshold shift is the vacuum step of a blank, which is the same stack with a layer of HfO₂, less this stack's.", "check_against_measurements": "This method missed its check: for six elements, differences between mean shifts were 0.32 V off, where 0.25 was allowed and predicting no change gives 0.44. That supports a large change's direction, and not its size. The other quantities are unchecked. No measured shift was compared for Ba. Measured with Sr alone, in other stacks: the most negative of five caps of unknown dose (Kirsch et al., Applied Physics Letters, 2008), whose shifts were 0.25 to 0.6 V in size (Sivasubramani et al., VLSI Symposium 2007).", "limits": "There is no silicon channel, gate metal or fixed charge, and the layer was put at the interface by hand. The potentials have no explicit long-range electrostatics. PET-MAD's energies favour large dipoles more than r²SCAN's do, so it probably exaggerates differences between layers. The slab's free faces can set its gap. The melt's height is fixed by an assumed volume for each oxide, which the added thickness mostly repeats.", "note": "This is one small glass. Its step scatters from glass to glass by 0.6 to 1.2 V, depending on the layer, so only the mean of many is a prediction. A state's shares are as the DFT code divides it among the atoms, and another division would give other shares.", "zero_of_the_shifts": "The blank only adds HfO₂ to HfO₂, which should shift nothing, yet its vacuum step lies 0.26 ± 0.05 V from that of the stack with no layer, for an unknown cause. So the zero of these shifts is unsure by about that much, and those from the blank were mostly more negative than the measured ones.", "threshold_shift_of_all_cells_V": {"mean": -1.174, "standard_error": 0.09, "cells": 127, "mean_from_the_stack_with_no_layer": -0.912}, "r2SCAN": {"vacuum_step_hafnia_less_silica_eV": 0.341, "slab_gap_eV": 3.345, "highest_filled_state_shares": {"O": 0.88, "Si": 0.0, "Hf": 0.0, "Sr": 0.02, "Ba": 0.1}, "lowest_empty_state_shares": {"O": 0.65, "Si": 0.13, "Hf": 0.02, "Sr": 0.13, "Ba": 0.07}, "threshold_shift_V": -1.57, "largest_force_left_eV_per_angstrom": 0.06, "dopants": {"Ba": {"effective_coordination_number": 4.49, "oxygen_bond_angstrom": 2.621, "share_of_its_oxygens_on_Si": 0.62, "share_of_its_oxygens_on_Hf": 0.44}, "Sr": {"effective_coordination_number": 5.11, "oxygen_bond_angstrom": 2.516, "share_of_its_oxygens_on_Si": 0.53, "share_of_its_oxygens_on_Hf": 0.53}}, "Si_O_Si_bridges": 42, "oxygens_on_one_Si": 12, "O_O_bonds": 0}, "structure_from_the_learned_potentials": {"cell_angstrom": [10.5, 10.5, 30.0], "elements": "O Si O O Si Si O O O O O Si O Si O Si O O Si O O O O Si Si O Si O Si O Si O O O Si Si O O Si O O O Si O Si O Si Si Si O O O Si Si O O O Si O O O O O O O Si O O O O O O O O O Hf Hf O O O O O O O O Hf O O O O O O O Hf O O O O O O Hf Hf O O O O Hf O Hf Hf O O O Hf Hf O O O O Hf O O O Hf O Hf O O O Hf Hf Hf O Hf O Hf O Hf Hf Hf Hf O O Hf Sr O Sr O O O Sr O Ba O Sr O O Ba Ba Ba", "tags": "1000001100100110001011011011110010101011100100010011000011100010000010102122111222221221122212122111122111111221111212211121222222222211112211111111111111111111", "positions_angstrom": [[8.334, 9.517, 9.9], [5.124, 1.172, 6.505], [5.323, 3.706, 8.843], [8.865, 1.651, 6.208], [7.66, 2.62, 6.727], [10.136, 1.412, 7.178], [5.063, 1.193, 12.964], [4.003, 0.517, 10.574], [8.237, 4.099, 6.475], [4.528, 6.225, 8.849], [0.188, 8.516, 12.457], [8.641, 9.618, 8.335], [7.549, 8.554, 5.484], [0.518, 0.869, 14.27], [2.021, 3.856, 12.475], [0.167, 6.698, 8.869], [8.772, 8.165, 7.633], [3.753, 8.69, 9.31], [2.978, 10.079, 9.753], [9.89, 0.076, 8.057], [9.378, 1.863, 10.563], [5.93, 3.119, 18.761], [0.75, 8.021, 8.073], [9.69, 7.419, 11.852], [1.739, 9.175, 12.386], [2.434, 0.303, 8.369], [7.203, 8.811, 10.818], [8.098, 7.892, 11.831], [1.896, 3.709, 10.92], [3.176, 4.351, 10.16], [5.025, 7.752, 8.894], [9.002, 6.321, 5.665], [6.186, 1.817, 10.57], [10.246, 2.674, 8.207], [8.969, 1.784, 12.188], [6.013, 2.256, 9.04], [10.414, 1.729, 13.016], [3.163, 4.462, 7.446], [0.086, 2.582, 9.803], [0.273, 4.119, 10.447], [6.099, 9.743, 11.504], [3.552, 1.296, 6.125], [1.809, 5.321, 7.144], [2.933, 8.244, 12.784], [9.44, 5.14, 6.693], [1.423, 5.681, 8.697], [2.34, 0.419, 6.759], [10.404, 5.027, 16.853], [8.935, 7.883, 6.025], [7.305, 10.165, 7.611], [1.798, 9.723, 10.823], [8.433, 3.265, 12.569], [4.047, 4.688, 8.838], [1.264, 8.144, 6.524], [5.156, 1.198, 8.143], [0.493, 4.634, 6.423], [6.304, 7.76, 9.922], [5.336, 0.705, 11.488], [8.147, 0.512, 12.571], [9.471, 5.82, 8.171], [0.996, 1.225, 6.354], [10.416, 8.448, 5.62], [9.627, 6.09, 12.721], [2.024, 6.709, 6.277], [6.22, 2.295, 6.015], [6.49, 9.203, 6.562], [7.465, 2.416, 8.331], [5.609, 8.139, 7.418], [10.104, 7.037, 10.317], [2.268, 9.375, 6.237], [1.616, 2.205, 10.231], [5.518, 10.246, 5.828], [4.438, 5.044, 24.466], [1.149, 1.949, 15.282], [6.923, 10.293, 22.699], [8.398, 3.294, 24.086], [7.736, 7.332, 20.722], [2.56, 6.848, 19.369], [3.367, 3.239, 16.796], [1.673, 3.29, 22.7], [4.441, 8.542, 24.463], [6.92, 3.295, 22.703], [9.645, 3.302, 22.498], [4.441, 1.543, 24.464], [0.502, 8.122, 18.139], [5.808, 5.044, 22.993], [4.398, 10.296, 22.506], [4.621, 5.663, 18.142], [9.199, 6.09, 16.65], [1.673, 6.79, 22.702], [1.998, 1.538, 24.513], [9.693, 1.546, 24.452], [7.852, 1.77, 16.958], [0.56, 5.041, 22.985], [0.412, 1.475, 20.827], [7.252, 8.545, 24.514], [1.998, 5.038, 24.515], [6.449, 10.474, 18.818], [0.581, 8.552, 20.809], [5.93, 1.601, 20.89], [2.449, 8.58, 17.915], [0.563, 8.54, 22.983], [4.394, 6.796, 22.508], [5.386, 5.075, 20.802], [3.841, 1.167, 19.541], [1.214, 5.287, 15.909], [4.586, 3.188, 20.294], [2.69, 3.377, 19.646], [5.075, 10.234, 20.206], [0.563, 1.54, 22.982], [7.254, 1.543, 24.513], [0.768, 2.258, 18.196], [2.406, 10.498, 17.375], [2.701, 1.881, 18.041], [3.248, 5.335, 16.702], [1.998, 8.542, 24.514], [7.23, 8.692, 15.504], [6.922, 6.793, 22.704], [1.676, 10.291, 22.697], [9.883, 1.648, 16.875], [8.872, 3.07, 19.391], [0.629, 5.054, 20.91], [9.691, 5.046, 24.459], [0.31, 3.342, 19.921], [9.693, 8.542, 24.454], [8.399, 6.792, 24.087], [4.393, 3.299, 22.508], [9.646, 6.794, 22.498], [7.251, 5.043, 24.516], [3.144, 3.289, 24.092], [8.399, 10.292, 24.084], [5.81, 1.543, 22.992], [9.649, 10.294, 22.498], [3.145, 10.29, 24.09], [9.024, 6.396, 19.639], [4.604, 6.781, 19.788], [9.843, 0.247, 15.267], [0.548, 6.724, 19.696], [3.145, 6.79, 24.092], [5.811, 8.544, 22.991], [10.039, 10.182, 20.347], [0.455, 4.966, 18.39], [5.788, 8.386, 20.971], [7.365, 1.776, 18.899], [0.018, 4.117, 13.897], [1.547, 10.32, 13.585], [7.86, 8.793, 17.816], [3.075, 7.468, 16.458], [4.255, 5.281, 15.089], [8.37, 9.11, 20.393], [7.347, 5.034, 18.059], [6.593, 7.067, 19.094], [6.986, 0.522, 14.723], [4.092, 8.815, 19.122], [8.385, 4.818, 10.886], [9.719, 3.608, 16.36], [9.379, 0.356, 18.541], [9.621, 7.985, 15.055], [4.731, 7.692, 14.463], [3.578, 2.881, 14.216]]}, "structure_after_r2SCAN": {"cell_angstrom": [10.5, 10.5, 30.0], "elements": "O Si O O Si Si O O O O O Si O Si O Si O O Si O O O O Si Si O Si O Si O Si O O O Si Si O O Si O O O Si O Si O Si Si Si O O O Si Si O O O Si O O O O O O O Si O O O O O O O O O Hf Hf O O O O O O O O Hf O O O O O O O Hf O O O O O O Hf Hf O O O O Hf O Hf Hf O O O Hf Hf O O O O Hf O O O Hf O Hf O O O Hf Hf Hf O Hf O Hf O Hf Hf Hf Hf O O Hf Sr O Sr O O O Sr O Ba O Sr O O Ba Ba Ba", "tags": "1000001100100110001011011011110010101011100100010011000011100010000010102122111222221221122212122111122111111221111212211121222222222211112211111111111111111111", "positions_angstrom": [[8.334, 9.522, 9.895], [5.124, 1.172, 6.505], [5.323, 3.706, 8.843], [8.865, 1.651, 6.208], [7.66, 2.62, 6.727], [10.136, 1.412, 7.178], [5.094, 1.166, 12.968], [3.998, 0.514, 10.579], [8.237, 4.099, 6.475], [4.528, 6.225, 8.849], [0.176, 8.535, 12.437], [8.641, 9.618, 8.335], [7.549, 8.554, 5.484], [0.598, 0.932, 14.192], [2.063, 3.853, 12.465], [0.167, 6.698, 8.869], [8.772, 8.165, 7.633], [3.753, 8.69, 9.31], [2.978, 10.079, 9.751], [9.89, 0.076, 8.057], [9.345, 1.919, 10.532], [5.974, 3.225, 18.604], [0.75, 8.021, 8.073], [9.685, 7.425, 11.854], [1.729, 9.177, 12.338], [2.434, 0.303, 8.369], [7.207, 8.807, 10.81], [8.087, 7.865, 11.801], [1.904, 3.709, 10.919], [3.183, 4.35, 10.154], [5.025, 7.752, 8.894], [9.002, 6.321, 5.665], [6.178, 1.807, 10.564], [10.246, 2.674, 8.207], [8.966, 1.785, 12.163], [6.013, 2.256, 9.04], [10.437, 1.729, 12.925], [3.163, 4.462, 7.446], [0.082, 2.608, 9.804], [0.286, 4.138, 10.458], [6.075, 9.719, 11.474], [3.552, 1.296, 6.125], [1.809, 5.321, 7.144], [2.909, 8.219, 12.702], [9.44, 5.14, 6.693], [1.423, 5.681, 8.697], [2.34, 0.419, 6.759], [10.469, 5.102, 16.758], [8.935, 7.883, 6.025], [7.305, 10.165, 7.611], [1.769, 9.731, 10.778], [8.42, 3.25, 12.59], [4.047, 4.688, 8.838], [1.264, 8.144, 6.524], [5.156, 1.198, 8.143], [0.493, 4.634, 6.423], [6.312, 7.762, 9.901], [5.341, 0.691, 11.489], [8.143, 0.499, 12.484], [9.471, 5.82, 8.171], [0.996, 1.225, 6.354], [10.416, 8.448, 5.62], [9.648, 6.085, 12.697], [2.024, 6.709, 6.277], [6.22, 2.295, 6.015], [6.49, 9.203, 6.562], [7.465, 2.416, 8.331], [5.609, 8.139, 7.418], [10.102, 7.054, 10.307], [2.268, 9.375, 6.237], [1.611, 2.216, 10.214], [5.518, 10.246, 5.828], [4.562, 5.171, 24.329], [1.279, 2.046, 15.118], [7.046, 10.42, 22.562], [8.521, 3.42, 23.949], [7.82, 7.424, 20.585], [2.645, 6.955, 19.166], [3.41, 3.396, 16.702], [1.796, 3.417, 22.563], [4.564, 8.669, 24.326], [7.044, 3.421, 22.566], [9.769, 3.428, 22.361], [4.564, 1.67, 24.326], [0.583, 8.184, 17.922], [5.932, 5.171, 22.856], [4.522, 10.422, 22.369], [4.73, 5.803, 17.987], [9.242, 6.131, 16.544], [1.797, 6.917, 22.565], [2.122, 1.665, 24.376], [9.816, 1.672, 24.315], [7.931, 1.858, 16.878], [0.683, 5.167, 22.848], [0.526, 1.587, 20.705], [7.376, 8.671, 24.377], [2.121, 5.164, 24.378], [6.523, 10.573, 18.695], [0.728, 8.679, 20.638], [6.071, 1.725, 20.737], [2.534, 8.702, 17.784], [0.686, 8.666, 22.846], [4.518, 6.922, 22.371], [5.504, 5.204, 20.65], [3.93, 1.303, 19.455], [1.263, 5.447, 15.808], [4.675, 3.315, 20.184], [2.79, 3.514, 19.547], [5.153, 10.346, 20.089], [0.687, 1.666, 22.845], [7.377, 1.669, 24.376], [0.84, 2.368, 18.121], [2.468, 10.64, 17.3], [2.77, 2.035, 17.972], [3.322, 5.488, 16.592], [2.122, 8.668, 24.377], [7.429, 8.736, 15.406], [7.046, 6.92, 22.567], [1.799, 10.417, 22.56], [9.948, 1.716, 16.825], [8.924, 3.165, 19.292], [0.729, 5.19, 20.777], [9.815, 5.172, 24.322], [0.35, 3.456, 19.836], [9.817, 8.668, 24.317], [8.522, 6.918, 23.95], [4.517, 3.425, 22.371], [9.769, 6.921, 22.361], [7.375, 5.17, 24.379], [3.267, 3.416, 23.955], [8.523, 10.418, 23.947], [5.934, 1.669, 22.855], [9.772, 10.42, 22.361], [3.269, 10.416, 23.952], [9.11, 6.51, 19.488], [4.702, 6.914, 19.645], [9.943, 0.333, 15.215], [0.636, 6.828, 19.547], [3.268, 6.916, 23.955], [5.935, 8.67, 22.854], [10.15, 10.29, 20.241], [0.529, 5.049, 18.284], [5.893, 8.502, 20.832], [7.398, 1.898, 18.826], [0.068, 4.132, 13.868], [1.584, 10.327, 13.522], [7.969, 8.901, 17.718], [3.178, 7.634, 16.299], [4.325, 5.4, 14.98], [8.496, 9.187, 20.288], [7.376, 5.155, 17.906], [6.676, 7.201, 18.94], [7.074, 0.53, 14.718], [4.158, 8.94, 19.02], [8.37, 4.829, 10.955], [9.838, 3.668, 16.259], [9.487, 0.426, 18.433], [9.979, 8.048, 15.145], [4.837, 7.773, 14.306], [3.695, 2.954, 14.194]]}, "run_times": ["melt and quench of 2 cells with the learned potential PET-MAD, 64 runs (160 atoms): 2,020 to 5,320 s each on 4 vCPUs (AMD EPYC, Intel Xeon).", "r²SCAN relaxation, 127 runs (160 atoms): 115 to 1,219 s each on 16 vCPUs (AMD EPYC, Intel Xeon).", "HSE06 single point, 4 runs (160 atoms): 393 to 486 s each on 16 vCPUs (AMD EPYC)."]}